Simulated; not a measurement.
{"series": "Zr(CH3)2Cp2* + H* → Zr(CH3)Cp2* + CH4* (Cp is cyclopentadienyl, C5H5), on the clean faces of conductors", "what_changes": "the face", "about": "These values are gathered from the members' own records, and the series may have further members that aren't given here. A pair of members is compared in the methods that have both. The methods disagree on it if two put it in opposite orders, each by more than any stated margin, and it's otherwise too close to tell if one is within that margin. Signs are counted likewise. A percentage is null where the mean size is within the margin. Agreement between methods doesn't show that they're right.", "quantities": [{"quantity": "the reaction's energy, in eV", "methods_and_checks": ["Plane-wave PAW DFT. rev-vdW-DF2 made the structures and vibrations, from starts that learned potentials proposed, and r²SCAN+rVV10, optB88-vdW and RPBE are single points on those structures. optB88-vdW is close kin to rev-vdW-DF2, so their agreement shows little, and RPBE has no dispersion, so it binds large fragments too weakly. A star marks what is adsorbed. Each fragment is alone in its cell on a clean face, where a film that grows is crowded and rough. Energies are electronic, with no zero-point energy unless they say so. Against 9 binding energies of H, O and small molecules on Ru, Rh and Ir, derived from measurements, the mean absolute error was 0.33 eV (29% of the mean size) in rev-vdW-DF2, 0.49 (43%) in r²SCAN+rVV10, 0.33 (29%) in optB88-vdW and 0.29 (25%) in RPBE. In rev-vdW-DF2, all of them were too strong. RPBE's error is mostly that of NH₃ and two alkanes, which it binds too weakly or not at all. In rev-vdW-DF2, 7 differences between them of over 0.2 eV (0.61 on average) were 25% off, and 100% had the right sign. So rev-vdW-DF2 missed our pass mark (0.2 eV and 25%, with differences under 50% off and 85% right in sign). Trends between faces are barely tested. No measured case had a halogen, a precursor or a large ligand, or was on Mo or a compound. In all 26 whole reactions that were checked against tabulated enthalpies (of metal halides, carbonyls and RuO₄), all four methods put the way from the gaseous precursor to the film too far uphill, by a mean 1.6 to 1.9 eV a molecule (47% to 57% of the mean size). Their spread doesn't show this error, and how it's shared among the steps is unknown."], "members": [{"member": "D0₂₃-ZrAl₃(110)", "note": "Zr(CH3)2Cp2* is taken as it lands from the gas, with no full bond from its Zr to the slab. A form with one may be much lower, and may be the one in which it lands on another face.", "rev-vdW-DF2": -0.92, "r²SCAN+rVV10": -0.8, "optB88-vdW": -0.88, "RPBE": -0.79}, {"member": "ZrSi₂(021)", "note": "Zr(CH3)2Cp2* is taken as it lands from the gas, with no full bond from its Zr to the slab. A form with one may be much lower, and may be the one in which it lands on another face.", "rev-vdW-DF2": -0.44, "r²SCAN+rVV10": -0.32, "optB88-vdW": -0.39, "RPBE": -0.18}], "agreement": {"margin": 0.05, "all methods but RPBE": {"on_each_member's_sign": {"agree": 2, "disagree": 0}, "on_each_pair's_order": {"agree": 1, "disagree": 0}}, "all methods": {"on_each_member's_sign": {"agree": 2, "disagree": 0}, "on_each_pair's_order": {"agree": 1, "disagree": 0}}, "r²SCAN+rVV10 against rev-vdW-DF2": {"on_each_member's_sign": {"agree": 2, "disagree": 0}, "on_each_pair's_order": {"agree": 1, "disagree": 0}, "mean_difference": 0.12, "mean_absolute_difference_as_percent_of_the_mean_size": 17.6, "mean_absolute_difference_in_changes_between_members_as_percent_of_their_mean_size": 0.0}, "optB88-vdW against rev-vdW-DF2": {"on_each_member's_sign": {"agree": 2, "disagree": 0}, "on_each_pair's_order": {"agree": 1, "disagree": 0}, "mean_difference": 0.045, "mean_absolute_difference_as_percent_of_the_mean_size": 6.6, "mean_absolute_difference_in_changes_between_members_as_percent_of_their_mean_size": 2.1}, "RPBE against rev-vdW-DF2": {"on_each_member's_sign": {"agree": 2, "disagree": 0}, "on_each_pair's_order": {"agree": 1, "disagree": 0}, "mean_difference": 0.195, "mean_absolute_difference_as_percent_of_the_mean_size": 28.7, "mean_absolute_difference_in_changes_between_members_as_percent_of_their_mean_size": 27.1}}}, {"quantity": "the barrier, as the rise from the reactants to the highest of them, the top and the products, in eV", "methods_and_checks": ["Plane-wave PAW DFT. rev-vdW-DF2 made the structures and vibrations, from starts that learned potentials proposed, and r²SCAN+rVV10, optB88-vdW and RPBE are single points on those structures. optB88-vdW is close kin to rev-vdW-DF2, so their agreement shows little, and RPBE has no dispersion, so it binds large fragments too weakly. A star marks what is adsorbed. Each fragment is alone in its cell on a clean face, where a film that grows is crowded and rough. Energies are electronic, with no zero-point energy unless they say so. Against 15 barriers of small molecules on Ru, Rh, Ir and NiAl, derived from measurements (three are those of functionals that match molecular beams, one of them RPBE), the mean absolute error was 0.41 eV (46% of the mean size) in rev-vdW-DF2, 0.50 (55%) in r²SCAN+rVV10, 0.35 (39%) in optB88-vdW and 0.16 (18%) in RPBE. On average rev-vdW-DF2 put the 7 from the gas 0.56 eV (77%) too low, the 5 splittings on the surface 0.29 eV (31%) too low and the 3 recombinations 0.28 eV (22%) too high. In rev-vdW-DF2, 29 differences between them of over 0.2 eV (0.87 on average) were 58% off, and 86% had the right sign. So rev-vdW-DF2 missed our pass mark (0.2 eV and 25%, with differences under 50% off and 85% right in sign). RPBE met it. Trends between faces are barely tested. No measured case had a halogen, a precursor or a large ligand, or was on Mo or a silicide. In all 26 whole reactions that were checked against tabulated enthalpies (of metal halides, carbonyls and RuO₄), all four methods put the way from the gaseous precursor to the film too far uphill, by a mean 1.6 to 1.9 eV a molecule (47% to 57% of the mean size). Their spread doesn't show this error, and how it's shared among the steps is unknown."], "members": [{"member": "D0₂₃-ZrAl₃(110)", "note": "Zr(CH3)2Cp2* is taken as it lands from the gas, with no full bond from its Zr to the slab. A form with one may be much lower, and may be the one in which it lands on another face. ", "rev-vdW-DF2": 0.77, "r²SCAN+rVV10": 0.98, "optB88-vdW": 0.78, "RPBE": 1.12}, {"member": "ZrSi₂(021)", "note": "Zr(CH3)2Cp2* is taken as it lands from the gas, with no full bond from its Zr to the slab. A form with one may be much lower, and may be the one in which it lands on another face.", "rev-vdW-DF2": 1.27, "r²SCAN+rVV10": 1.48, "optB88-vdW": 1.24, "RPBE": 1.6}], "agreement": {"margin": 0.05, "all methods but RPBE": {"on_each_member's_sign": {"agree": 2, "disagree": 0}, "on_each_pair's_order": {"agree": 1, "disagree": 0}}, "all methods": {"on_each_member's_sign": {"agree": 2, "disagree": 0}, "on_each_pair's_order": {"agree": 1, "disagree": 0}}, "r²SCAN+rVV10 against rev-vdW-DF2": {"on_each_member's_sign": {"agree": 2, "disagree": 0}, "on_each_pair's_order": {"agree": 1, "disagree": 0}, "mean_difference": 0.21, "mean_absolute_difference_as_percent_of_the_mean_size": 20.6, "mean_absolute_difference_in_changes_between_members_as_percent_of_their_mean_size": 0.0}, "optB88-vdW against rev-vdW-DF2": {"on_each_member's_sign": {"agree": 2, "disagree": 0}, "on_each_pair's_order": {"agree": 1, "disagree": 0}, "mean_difference": -0.01, "mean_absolute_difference_as_percent_of_the_mean_size": 2.0, "mean_absolute_difference_in_changes_between_members_as_percent_of_their_mean_size": 8.0}, "RPBE against rev-vdW-DF2": {"on_each_member's_sign": {"agree": 2, "disagree": 0}, "on_each_pair's_order": {"agree": 1, "disagree": 0}, "mean_difference": 0.34, "mean_absolute_difference_as_percent_of_the_mean_size": 33.3, "mean_absolute_difference_in_changes_between_members_as_percent_of_their_mean_size": 4.0}}}]}